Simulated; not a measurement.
{"formula": "C22H30N4O6", "space_group": "P-1", "property": "Bader charges", "method": {"name": "r²SCAN+rVV10, with Bader's analysis of the density", "program": "our DFT code", "known_error": "In our tests on over 100 crystals, our DFT code's and VASP's mean charges of an element differed by 0.01 e in the median, and by about 0.3 e at most, in perchlorates, where our DFT code's match a calculation with all the electrons."}, "notes": ["Sites are numbered by element in the order of the structure's list, and are given only where an element's atoms differ by 0.05 e or more.", "A Bader charge is not an oxidation state: in a salt it's usually smaller, and in an alloy it also counts how the atoms share the space.", "Our own script averages the atoms' charges, and gives any maximum of the density on a bond between two like atoms of a non-metal or metalloid to those atoms.", "The remaining notes are on the crystal's structure and ground state.", "In a crystal of molecules, the gap in r²SCAN+rVV10 was typically 35 to 45% narrower than by G₀W₀ in our tests."], "structure": {"cell": {"a": 5.877, "b": 7.158, "c": 13.102, "alpha": 95.82, "beta": 103.82, "gamma": 96.39}, "sites": [["C", "2i", 0.0206, 0.3371, 0.2793], ["C", "2i", 0.0012, 0.2861, 0.6553], ["C", "2i", 0.15, 0.6709, 0.2827], ["C", "2i", 0.1315, 0.6192, 0.6578], ["C", "2i", 0.1626, 0.4805, 0.25], ["C", "2i", 0.1466, 0.426, 0.6231], ["C", "2i", 0.2284, 0.7346, 0.005], ["C", "2i", 0.3024, 0.3792, 0.5569], ["C", "2i", 0.3247, 0.1796, 0.5192], ["C", "2i", 0.3444, 0.2601, 0.9094], ["C", "2i", 0.4476, -0.0009, 0.1333], ["H", "2i", 0.031, 0.1895, 0.2549], ["H", "2i", 0.0078, 0.1381, 0.6309], ["H", "2i", 0.0979, 0.8318, 0.9905], ["H", "2i", 0.1607, 0.6141, 0.0394], ["H", "2i", 0.2608, 0.7816, 0.2595], ["H", "2i", 0.2705, 0.1554, 0.4326], ["H", "2i", 0.1897, 0.1598, 0.8667], ["H", "2i", 0.2653, 0.682, 0.9303], ["H", "2i", 0.2228, 0.0736, 0.5502], ["H", "2i", 0.3041, 0.3015, 0.173], ["H", "2i", 0.3208, 0.3101, 0.9872], ["H", "2i", 0.3568, 0.6989, 0.5847], ["H", "2i", 0.3617, 0.3796, 0.8649], ["H", "2i", 0.379, 0.9402, 0.8143], ["H", "2i", 0.5106, 0.1595, 0.5425], ["O", "2i", 0.2707, 0.0815, 0.129], ["O", "2i", 0.2603, 0.7632, 0.6311], ["O", "2i", 0.3128, 0.4421, 0.1906], ["N", "2i", 0.4453, 0.8334, 0.0771], ["N", "2i", 0.4271, 0.5222, 0.5311]], "relaxed_in": "r²SCAN+rVV10", "starting_structure": "a measured one from the Crystallography Open Database"}, "values": {"mean_charges_e": {"C": 0.35, "H": 0.14, "O": -1.24, "N": -1.08}, "charges_of_unlike_sites_e": {"C1": -0.03, "C2": -0.04, "C3": -0.02, "C4": 0.61, "C5": 0.58, "C6": 0.0, "C7": 0.31, "C8": 0.64, "C9": -0.03, "C10": 0.33, "C11": 1.5, "H1": 0.06, "H2": 0.05, "H3": 0.1, "H4": 0.06, "H5": 0.05, "H6": 0.04, "H7": 0.05, "H8": 0.04, "H9": 0.05, "H10": 0.65, "H11": 0.05, "H12": 0.63, "H13": 0.07, "H14": 0.09, "H15": 0.05, "N1": -1.31, "N2": -0.86}, "mean_basin_volumes_Å3": {"C": 9.2, "H": 5.7, "O": 17.1, "N": 11.4}}, "ground_state": {"method": "r²SCAN+rVV10", "program": "our DFT code", "energy_above_hull_meV_per_atom": 173, "magnetic_order": "none"}, "notes_on_the_results": {"notes": ["The remaining notes are on the crystal's structure and ground state.", "Its volume ends 9% smaller than in the measured structure from which it began. The calculation leaves out thermal and zero-point expansion."]}, "run_times": {"this_property": ["Our DFT code, r²SCAN+rVV10 single point with Bader charges (62 atoms, 96 k-points): 39 s on 16 vCPUs (AMD EPYC)."]}}